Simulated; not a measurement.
{"formula": "Ba4UTi3O12", "space_group": "I4/mmm", "property": "Bader charges", "method": {"name": "r²SCAN+U (U = 1 eV on uranium and 1.4 eV on Ti), with Bader's analysis of the density", "program": "our DFT code", "known_error": "In our tests on over 100 crystals, our DFT code's and VASP's mean charges of an element differed by 0.01 e in the median, and by about 0.3 e at most, in perchlorates, where our DFT code's match a calculation with all the electrons."}, "notes": ["Sites are numbered by element in the order of the structure's list, and are given only where an element's atoms differ by 0.05 e or more.", "A Bader charge is not an oxidation state: in a salt it's usually smaller, and in an alloy it also counts how the atoms share the space.", "Our own script averages the atoms' charges, and gives any maximum of the density on a bond between two like atoms of a non-metal or metalloid to those atoms.", "The values leave out spin–orbit coupling.", "The remaining notes are on the crystal's structure and ground state.", "The ground state's moments on uranium are the spins alone, without the orbital moments that spin–orbit coupling brings. The real moments on uranium, and their order, may be quite different, or they may vanish.", "In our tests on oxides, the gap in r²SCAN with a U missed measured ones by 0.5 eV on average, and was about as often too wide as too narrow.", "r²SCAN+U can choose the wrong magnetic order, or give one to a crystal that really has none.", "With a U, an order of the d orbitals can distort a crystal far more than it really does."], "structure": {"cell": {"a": 8.251, "c": 8.175}, "sites": [["Ba", "8f", 0.25, 0.25, 0.25], ["U", "2a", 0, 0, 0], ["Ti", "2b", 0, 0, 0.5], ["Ti", "4c", 0, 0.5, 0], ["O", "4d", 0, 0.5, 0.25], ["O", "4e", 0, 0, 0.2598], ["O", "8i", 0.2572, 0, 0], ["O", "8j", 0.2389, 0.5, 0]], "relaxed_in": "r²SCAN+U (U = 1 eV on uranium and 1.4 eV on Ti)", "starting_structure": "a calculated one from the Alexandria database"}, "values": {"mean_charges_e": {"Ba": 1.58, "U": 2.74, "Ti": 2.27, "O": -1.32}, "charges_of_unlike_sites_e": {"Ti1": 2.1, "Ti2": 2.35, "O1": -1.33, "O2": -1.31, "O3": -1.29, "O4": -1.35}, "mean_basin_volumes_Å3": {"Ba": 21.5, "U": 14.1, "Ti": 7.4, "O": 13.0}}, "ground_state": {"method": "r²SCAN+U", "program": "our DFT code", "energy_above_hull_meV_per_atom": 30, "magnetic_order": "antiferromagnetic"}, "notes_on_the_results": {"notes": ["The remaining notes are on the crystal's structure and ground state.", "The crystal's relaxation began in space group Im-3m with 20 atoms in the primitive cell, and didn't keep that symmetry."]}, "run_times": {"this_property": ["Our DFT code, r²SCAN+U single point with Bader charges (40 atoms, 96 k-points, spin-polarised): 72 s on 16 vCPUs (Intel Xeon)."]}}